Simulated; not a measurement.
{"formula": "Sr2ZnWO6", "space_group": "Fm-3m", "property": "lattice thermal conductivity", "of": {"temperature_K": 300}, "method": {"name": "harmonic phonons by finite displacements in r²SCAN", "program": "Our DFT code for the forces and phonopy 4.13 for the interpolation, with our own scripts for the force constants and sums", "known_error": "In our tests of r²SCAN, 11 of 136 crystals with a measured structure had an imaginary mode, and in 7 crystals whose lowest mode was at 20i to 73i cm⁻¹, VASP's lay within 9 cm⁻¹ of it."}, "notes": ["The values leave out spin–orbit coupling.", "The remaining notes are on the crystal's structure and ground state.", "A real form can lie above another if it is made at high pressure or temperature. DFT can also misrank two forms, as r²SCAN puts rutile above anatase, and hcp Co above bcc.", "In a wide-gap oxide of Ti, V, Nb, Ta, Mo or W, the gap in r²SCAN is typically 0 to 15% below the measured edge of absorption, by our tests.", "With spin–orbit coupling a gap in r²SCAN is usually too narrow, so it needn't be nearer the real one than the gap without."], "caution": "Some of these results are doubtful; see the notes after them.", "values": {"conductivity_W_per_m_K": null}, "structure": {"cell": {"a": 7.944}, "sites": [["Sr", "8c", 0.25, 0.25, 0.25], ["Zn", "4a", 0, 0, 0], ["W", "4b", 0.5, 0.5, 0.5], ["O", "24e", 0.2594, 0, 0]], "relaxed_in": "r²SCAN", "starting_structure": "a calculated one from the Materials Project"}, "ground_state": {"method": "r²SCAN", "program": "our DFT code", "energy_above_hull_meV_per_atom": 12, "magnetic_order": "none"}, "notes_on_the_results": {"notes": ["No conductivity was calculated, since the Boltzmann equation needs every phonon to be real.", "There are imaginary modes at 3 of the 6 wavevectors that were calculated. The lowest calculated mode is 133i cm⁻¹ at Γ. It has 100% of its kinetic energy on O. O moves furthest. So the crystal would distort at 0 K, unless zero-point motion prevents it. Heat can make such a structure stable, which harmonic phonons can't show.", "The remaining notes are on the crystal's structure and ground state.", "The crystal lies 12 meV per atom above another structure of this formula, a measured one (COD 1563083) in space group P2_1/c."]}, "run_times": {"this_property": ["Our DFT code, r²SCAN single point, 5 runs (10 atoms, 128 k-points): 3 to 14 s each on 4 vCPUs (AMD EPYC), summing to 51 s.", "Our DFT code, r²SCAN single point, 20 runs: from 6 s (20 atoms, 64 k-points) to 28 s (40 atoms, 32 k-points) on 16 vCPUs (AMD EPYC), summing to 5.8 min.", "Our DFT code, r²SCAN DFPT permittivity and Born charges with their ground state (10 atoms, 4×4×4 k-mesh, further k-points of its own for the field's response): 10 s on 4 vCPUs (AMD EPYC).", "phonopy, phonon spectrum and thermal properties from given force constants (10 atoms): 2 s on 4 vCPUs (AMD EPYC).", "phonopy, phonon density of states from given force constants (10 atoms): 3 s on 4 vCPUs (AMD EPYC).", "Together these used 97 vCPU-minutes."]}}